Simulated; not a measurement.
{"property": "migration barrier, by several methods", "host": "BAs", "host_structure": "zinc-blende", "defect": "interstitial Zn", "charge": 2, "unpaired_electrons": 0, "definition": "The highest point of the lowest path that was found on which the guest can travel without end in at least one direction, counted from the defect's lowest form (a form is a relaxed local minimum), at a fixed charge and spin. As for diffusion in equilibrium, the path needn't pass through that form, though a guest that starts there has to get out of it first. The guest may take a host atom's site while that atom stays beside it (within 3.3 Å for the lowest form, unless the path has a lower one, and about 4.7 Å on the way, or 0.3 Å more in the larger cell). It leaves out the energy to form the defect, and any trapping at others. That path is r²SCAN's, for travel in all three dimensions. A rough first look in r²SCAN tried the charges +2 and 0. This one was taken as the lowest of those over part of the gap. It needn't be the stable one at a given Fermi level.", "in_every_method": "The structures are r²SCAN's, in fixed supercells on the host's r²SCAN lattice, and the other methods' values are at those. A method shares the doubts of those that it builds on. There is no zero-point, thermal or spin–orbit term, and the two functionals have no added dispersion term. The values are for supercells with no spin polarisation, and a state with opposite moments on two parts of the defect can be lower. A charged cell has a uniform background, and no correction, which would nearly cancel in a barrier.", "check_against_measurements": "Only the two functionals were set against measurements of anything like this defect. The search can miss a lower form or path, which no later method would mend, and a measured barrier can include trapping or be along a harder direction.", "methods": [{"method": "r²SCAN", "program": "dft", "how": "Plane-wave PAW DFT, on the host's r²SCAN lattice, with the supercell fixed and all atoms free. Forms were relaxed from many starts and joined by climbing-image elastic bands, in r²SCAN at 420 eV, in 64 sites with 2×2×2 k-points. The search then went on from its low forms and hops in 216 sites with one mean-value k-point. In all it took 37 relaxations and 12 bands in r²SCAN. r²SCAN's barrier is from single points on the deciding structures, at 520 eV with 2×2×2 k-points. Those runs were made earlier, and aren't among the times below.", "known_error": "It missed 10 loosely measured barriers of interstitials, most in nitrides, by 0.43 eV on average (at worst 1.15 too low).", "barrier_eV": 1.44}, {"method": "HSE06", "program": "dft", "how": "r²SCAN's value, plus the change from r²SCAN to HSE06 in self-consistent single points, in 64 sites at 520 eV with 2×2×2 k-points.", "known_error": "With its own structures it did about as well as r²SCAN on those.", "barrier_eV": 1.52}, {"method": "RPA+ on r²SCAN's orbitals", "program": "dft", "how": "r²SCAN's value, plus the change from r²SCAN to exact exchange with random-phase correlation and a local short-range correction, evaluated once on r²SCAN's orbitals. That is for the whole cell of 64 sites at 500 eV, without the cores' correlation, at the one k-point (½, ½, 0).", "known_error": "It wasn't checked on this sort of defect, and was no nearer than r²SCAN to other guests' measured barriers. Another k-point moved its change by up to 0.24 eV in a test with a small gap, and by 0.03 or less in four others.", "barrier_eV": 1.43, "each_run_with_its_scf": ["12.4 minutes on 32 vCPUs, with 18 GiB", "9.9 minutes on 32 vCPUs, with 18 GiB"]}, {"method": "RPA+ on HSE06's orbitals", "program": "dft", "how": "HSE06's value, plus the change from HSE06 to exact exchange with random-phase correlation and a local short-range correction, evaluated once on HSE06's orbitals. That is for the whole cell of 64 sites at 500 eV, without the cores' correlation, at the one k-point (½, ½, 0).", "known_error": "It wasn't checked on this sort of defect, and was no nearer than r²SCAN to other guests' measured barriers. Other k-points moved its change by up to 0.05 eV in five hops in Si and Ge.", "barrier_eV": 1.45, "each_run_with_its_scf": ["16.9 minutes on 32 vCPUs, with 22 GiB", "15.3 minutes on 32 vCPUs, with 22 GiB"]}, {"method": "CCSD(T) embedded in RPA+", "program": "dft", "how": "The value in RPA+ on HSE06's orbitals, plus the change when coupled cluster with singles, doubles and perturbative triples replaces it for 64 electrons on and around 1 Zn, 4 B and 3 As, in the same cell and at the same k-point. It keeps about 8 to 11 virtual natural orbitals for each occupied one, with an MP2 correction for more. The rest of the crystal stays in RPA+.", "known_error": "It wasn't checked on this sort of defect, and was no nearer than r²SCAN to other guests' measured barriers. A larger region or more virtual orbitals moved it by up to 0.03 eV in five simple closed-shell hops.", "doubts": ["Some of these results are doubtful; see the notes after them."], "barrier_eV": 1.41, "each_run_with_its_scf_and_rpa": ["44.8 minutes on 32 vCPUs, with 39 GiB", "35.9 minutes on 32 vCPUs, with 39 GiB"], "notes_on_the_results": {"doubts": ["The region's orbitals weren't clearly set apart from the rest in both structures, so the two regions may not be alike.", "The program warned of embedding_orbital_count_uncertain, as given below."]}}], "warnings_in_those_runs": {"correlation_precision": "With these settings, the correlated method runs partly below double precision.", "embedding_orbital_count_uncertain": "The ccsd_t region doesn't have a well-defined number of occupied orbitals, so its energy can jump between runs."}, "structures": {"about": "r²SCAN's places in the smaller cell, in Å, of the atoms near the change, at the minimum and then at the saddle, where like atoms are paired by nearness. The saddle needn't lie beside the minimum, so the arrows needn't show a single hop, and an atom's periodic image may be nearer to the guest than the place that is shown. A star marks CCSD(T)'s region.", "unit_cell_ang": [[4.784, 0.0, 0.0], [0.0, 4.784, 0.0], [0.0, 0.0, 4.784]], "supercell_ang": [[0.0, 0.0, 9.568], [9.568, 0.0, 0.0], [0.0, 9.568, 0.0]], "atoms": ["Zn* 0.00 0.00 0.00 → -0.87 0.87 0.87", "B* -1.24 1.24 -1.24 → -1.22 1.22 -1.27", "B* -1.24 -1.24 1.24 → -1.22 -1.27 1.22", "B* 1.24 1.24 1.24 → 1.27 1.22 1.22", "B* 1.24 -1.24 -1.24 → 1.19 -1.19 -1.19", "As* -2.51 0.00 0.00 → -2.62 -0.10 -0.10", "As* 0.00 2.51 0.00 → 0.10 2.62 -0.10", "As* 0.00 0.00 2.51 → 0.10 -0.10 2.62", "As 0.00 0.00 -2.51 → 0.00 0.00 -2.40", "As 0.00 -2.51 0.00 → 0.00 -2.40 0.00", "As 2.51 0.00 0.00 → 2.40 0.00 0.00", "As -2.40 2.40 2.40 → -2.38 2.38 2.38", "B -3.61 1.22 1.22 → -3.65 1.18 1.19", "B -1.22 3.61 1.22 → -1.19 3.65 1.19", "B -1.22 1.22 3.62 → -1.19 1.18 3.65"]}, "run_times": ["r²SCAN single point, in the DFT code, 2 runs (65 atoms): 18 s each on 16 vCPUs (AMD EPYC).", "HSE06 single point, in the DFT code, 2 runs (65 atoms): 77 to 93 s each on 16 vCPUs (AMD EPYC).", "RPA+ single point on r²SCAN's orbitals, in the DFT code, 2 runs (65 atoms): 593 to 746 s each on 32 vCPUs (AMD EPYC).", "RPA+ single point on HSE06's orbitals, in the DFT code, 2 runs (65 atoms): 920 to 1,018 s each on 32 vCPUs (AMD EPYC).", "CCSD(T) within RPA+ single point on HSE06's orbitals, in the DFT code, 2 runs (65 atoms): 2,153 to 2,692 s each on 32 vCPUs (AMD EPYC)."]}